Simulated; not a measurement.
{"title": "First ligand exchange, on β-Si₃N₄(0001) with 6.0 NH₂ and 6.0 NH per nm²: AlH₃(NMe₃) binds at N–H and loses H as H₂", "sort": "first ligand exchange", "process": "Steps of this sort occur in a precursor's half-cycle of atomic layer deposition. These molecules and this surface are one of many combinations that were calculated for comparison, and need not be a working process.", "equation": "N–H* + AlH₃(NMe₃) → N–AlH₂(NMe₃)* + H₂", "notation": "A star marks what is bound to the surface. NMe₃ is trimethylamine.", "surface": "β-Si₃N₄(0001) with 6.0 NH₂ and 6.0 NH per nm²", "molecules": ["AlH₃(NMe₃), trihydrido(trimethylamine)aluminium", "H₂, hydrogen"], "series": [{"series": "on several surfaces: AlH₃(NMe₃) binds at X–H and loses H as H₂", "what_changes": "the surface", "here": "β-Si₃N₄(0001) with 6.0 NH₂ and 6.0 NH per nm²"}, {"series": "on β-Si₃N₄(0001) with 6.0 NH₂ and 6.0 NH per nm²: a precursor of Al binds at N–H and loses H as H₂", "what_changes": "the rest of the precursor", "here": "AlH₃(NMe₃)"}], "method": {"slab": "The slab was cut from the bulk crystal, with five atomic planes. Its lowest layers are held at the bulk's places, and their cut bonds are capped with H. Its top was annealed with the learned potential PET-MAD-S 1.6, and r²SCAN+rVV10 then chose among several forms. The cell has r²SCAN+rVV10's own lattice constants. The crystal's own narrow channels run straight through the slab, to its held back. For this record DFT relaxed all but the 60 held atoms of the slab's 159 (Si₄₅N₆₉H₄₅), in a periodic cell of 13.16 by 13.16 Å at 120° (1.50 nm²) that is 27.5 Å high. Any DFT that went into making the slab beforehand, as for its lattice constants, was done in our DFT code, another plane-wave PAW code.", "dft": "Plane-wave PAW DFT in VASP 6.6.1, with a cutoff of 500 eV, the Γ point alone, Gaussian smearing of 0.01 eV and a dipole correction. Each gas is one molecule in a box, at the same cutoff. The PAW datasets are VASP's Al, C_GW_new, H_GW, N_GW_new and Si, whose projectors are applied in real space on slabs. Structures were converged on r²SCAN+rVV10's own forces, to 0.03 eV/Å unless a doubt says otherwise, by our optimiser, in which a learned potential only chooses the next point. Each energy is then a single point from a fresh start, with its total moment held at a whole number. Where a closed shell on a slab had orbitals that polarise easily, or a narrow gap, a start with opposed moments was tried too, and a triplet if that won, if the gap was narrow or, in r²SCAN+rVV10, if one atom had filled and empty levels close together. A molecule with a small gap was tried at other total moments. Other methods began from r²SCAN+rVV10's moments, and on a slab kept an open shell's total. The lowest state is given, and that search can miss a lower one. The values in HSE06-D3(BJ), rev-vdW-DF2 and RPBE are such single points on r²SCAN+rVV10's structures, and not those methods' own minima or saddles. RPBE has no dispersion term, so can put a state that dispersion binds, as it does a large adsorbed molecule, far too high. Short launches in RPBE start each run, seed its spins, and print the charges of r²SCAN+rVV10's orbitals, which they then hold still. Their energies and forces, of which VASP can warn, aren't used.", "search": "Paths were searched with the potential PET-MAD (PET-MAD-S 1.6, learned from r²SCAN without spin), with D3(BJ) added. From 18 choices of reacting atoms it relaxed 207 poses with the bonds half made, tried to climb from 32 of them to saddles, and drove the bonds from 20 other starts, and found 41 paths, repeats included. The choices were of these sorts: at an NH₂ bonded to one Si, with that group's own hydrogen; at an NH bonded to two Si, with that group's own hydrogen; at an NH₂ bonded to one Si, with the proton of a neighbour, an NH bonded to two Si; at an NH bonded to two Si, with the proton of a neighbour, an NH₂ bonded to one Si; at an NH bonded to two Si, with that group's own hydrogen, from a start that also touches an NH₂ bonded to one Si; at an NH₂ bonded to one Si, with that group's own hydrogen, from a start that also touches an NH bonded to two Si; at an NH₂ bonded to one Si, with that group's own hydrogen, from a start that also touches an NH₂ bonded to one Si. A second learned potential made 176 further searches for saddles and relaxed 200 poses of the adsorbed gas. 9 of the lowest paths were then tried in DFT. The record gives one that runs downhill from the gas if there is one, and otherwise the lowest, preferring those without side reactions. Each saddle has a negative curvature in DFT, and was followed down on both sides. A lower path, or another reaction altogether, may exist. Any barrier between the gas and the path's start wasn't searched for in DFT.", "clusters": "A value “on a cluster” is the slab's in HSE06-D3(BJ), plus the named method's less HSE06-D3(BJ)'s on C3H17AlN2Si, which is cut from each structure around the reacting atoms, with H on its 3 cut bonds. A gas is its own cluster. Those runs are PySCF's, all-electron and scalar-relativistic (X2C), with density fitting and no counterpoise correction. The functionals are in x2c-TZVPPall with added diffuse functions, and the VV10 and rVV10 terms are evaluated on densities that were converged without them. CCSD(T) is on restricted Hartree–Fock orbitals in x2c-TZVPPall, with a frozen core, and without the empty natural orbitals that MP2 and HSE06 hardly fill. MP2 adds those orbitals and the step to x2c-QZVPPall with diffuse functions, without extrapolating. Whatever the cluster leaves out, such as most of a molecule's binding by dispersion, stays the hybrid's. As a test of the cut, the change from r²SCAN+rVV10 to HSE06-D3(BJ) in the barrier differs by 0.02 eV between cluster and slab, or 2% of that value. In six other cases, ωB97M-V's values on a cluster lay a mean 0.07 eV (6%) from its values on the whole slab in our DFT code, mostly binding more, and 0.19 eV (25%) for one adsorption.", "zero_point_terms": "They are harmonic, from the vibrations of 9 atoms at and around the reacting bonds, with all the others held. Each is for r²SCAN+rVV10's own states, and needn't suit a method whose value is between others. None is given for a value whose free molecule isn't wholly among those atoms. DFT's are from central differences of 0.03 Å, which soften the turning of an X–H, so that a free H₂'s or HF's reads up to about 200i cm⁻¹. "}, "known_errors": ["This sort of step missed our check against measurements. Against 4 measured apparent activation energies, of silanes with silica's OH and of water with Al–CH₃, with zero-point terms added, r²SCAN+rVV10 was off by 0.27 eV on average (31% of their mean size), and too low in 2. On the same structures the error was 0.26 eV (30%) in HSE06-D3(BJ), 0.28 eV (33%) in rev-vdW-DF2, 0.48 eV (56%) in RPBE. Of 5 differences over 0.3 eV between those cases, r²SCAN+rVV10 had the right sign in 3, and was off by 0.45 eV (55%) on average. One reference was measured in supercritical CO₂, and one is our slope through two measured rates. No barrier of a metal precursor, or on a nitride, was checked. As a rough test of energies, one molecule's ligand exchanges in r²SCAN+rVV10 released this share of a whole cycle's measured heat, which includes the film's condensation: 72% for Al₂O₃. These checks, and any counts of repeated searches, are from calculations in our DFT code, another code. On our DFT code's structures for 81 cases, VASP's barriers and energies differed from that code's by a mean 0.016 eV in r²SCAN+rVV10 (1.4% of their mean size), by 0.009 eV or less in HSE06-D3(BJ) and RPBE (under 1%), and by 0.031 eV in rev-vdW-DF2 (3%). In the 38 quickest of 64 cases that were repeated whole, r²SCAN+rVV10's values differed by a median 0.013 eV (1%). But three of those searches ended with another path or site, and had values up to fourfold, or 1.5 eV, apart.", "In 97 random steps of this kind, searched with one potential, a second search with twice the tries found a path more than 0.1 eV lower, or one with no barrier, in 16, where barriers averaged 0.9 eV. Three slower ones hadn't ended, and neither search can find a mechanism that wasn't among its routes.", "In our DFT code, a finer k-mesh moved barriers and reaction energies by under 0.01 eV on average (under 1%), and by 0.17 eV at most.", "Energies are electronic ones, extrapolated to no smearing, with no zero-point, thermal or entropy terms and no spin–orbit coupling. They hold for this slab and coverage, and the slab's size wasn't varied for this case."], "reacting_bonds": {"site_and_mechanism": "at an NH₂ bonded to one Si, with that group's own hydrogen", "bonds_to_form": ["H137–H161", "Al160–N134"], "bonds_to_break": ["N134–H137", "Al160–H161"]}, "outcome": "One saddle was found on the path.", "values": [{"quantity": "barrier", "definition": "The energy of the saddle less that of the path's start.", "eV": {"r²SCAN+rVV10": 1.12, "CCSD(T) on a cluster": 1.26, "HSE06-D3(BJ)": 1.13, "rev-vdW-DF2": 1.09, "RPBE": 1.43, "ωB97M-V on a cluster": 1.23}, "agreement": "The slab's 3 methods with dispersion span 0.04 eV, or 4% of r²SCAN+rVV10's value.", "zero_point_term_to_add_eV": {"r²SCAN+rVV10": -0.14}}, {"quantity": "saddle's energy from the gas", "definition": "The energy of the saddle less that of the reactants apart. It's negative where the saddle lies below the gas's level.", "eV": {"r²SCAN+rVV10": 0.29, "CCSD(T) on a cluster": 0.4, "HSE06-D3(BJ)": 0.24, "rev-vdW-DF2": 0.34, "RPBE": 1.31, "ωB97M-V on a cluster": 0.35}, "agreement": "The slab's 3 methods with dispersion agree on the sign, and span 0.10 eV, or 34% of r²SCAN+rVV10's value. RPBE, without dispersion, has the same sign as r²SCAN+rVV10."}, {"quantity": "reverse barrier", "definition": "The energy of the saddle less that of the path's end.", "eV": {"r²SCAN+rVV10": 1.47, "CCSD(T) on a cluster": 1.65, "HSE06-D3(BJ)": 1.41, "rev-vdW-DF2": 1.47, "RPBE": 1.55, "ωB97M-V on a cluster": 1.55}, "agreement": "The slab's 3 methods with dispersion span 0.06 eV, or 4% of r²SCAN+rVV10's value.", "zero_point_term_to_add_eV": {"r²SCAN+rVV10": 0.08}}, {"quantity": "adsorption energy", "definition": "The energy of the path's start less that of the reactants apart. It's negative where the gas binds, before it reacts. Only places near the reacting sites were searched.", "eV": {"r²SCAN+rVV10": -0.84, "CCSD(T) on a cluster": -0.85, "HSE06-D3(BJ)": -0.9, "rev-vdW-DF2": -0.74, "RPBE": -0.12, "ωB97M-V on a cluster": -0.88}, "agreement": "The slab's 3 methods with dispersion agree on the sign, and span 0.16 eV, or 19% of r²SCAN+rVV10's value. RPBE, without dispersion, has the same sign as r²SCAN+rVV10."}, {"quantity": "reaction energy", "definition": "The energy of the products apart less that of the reactants apart. It's negative where the step releases energy. The surface after was relaxed from this path's end, and may not be in its lowest form.", "eV": {"r²SCAN+rVV10": -1.13, "CCSD(T) on a cluster": -1.18, "HSE06-D3(BJ)": -1.1, "rev-vdW-DF2": -1.07, "RPBE": -0.26, "ωB97M-V on a cluster": -1.14}, "agreement": "The slab's 3 methods with dispersion agree on the sign, and span 0.06 eV, or 5% of r²SCAN+rVV10's value. RPBE, without dispersion, has the same sign as r²SCAN+rVV10."}, {"quantity": "reaction energy before anything leaves", "definition": "The energy of the path's end less that of the reactants apart.", "eV": {"r²SCAN+rVV10": -1.18, "CCSD(T) on a cluster": -1.24, "HSE06-D3(BJ)": -1.17, "rev-vdW-DF2": -1.13, "RPBE": -0.25, "ωB97M-V on a cluster": -1.2}, "agreement": "The slab's 3 methods with dispersion agree on the sign, and span 0.05 eV, or 4% of r²SCAN+rVV10's value. RPBE, without dispersion, has the same sign as r²SCAN+rVV10."}, {"quantity": "desorption energy of what leaves", "definition": "The energy of the products apart less that of the path's end. It includes the surface's relaxation afterwards, and no barrier to it was searched for.", "eV": {"r²SCAN+rVV10": 0.05, "CCSD(T) on a cluster": 0.06, "HSE06-D3(BJ)": 0.07, "rev-vdW-DF2": 0.06, "RPBE": -0.01, "ωB97M-V on a cluster": 0.06}, "agreement": "The slab's 3 methods with dispersion agree on the sign, and span 0.02 eV.", "zero_point_term_to_add_eV": {"r²SCAN+rVV10": -0.03}}], "rate_constants": {"about": "log₁₀ of rates in s⁻¹ over one saddle at one site, by harmonic transition-state theory. Each takes its method's energies, and r²SCAN+rVV10's quantum vibrations of the atoms that the zero-point terms cover, with those under 50 cm⁻¹ raised to that. The spread is that of the methods with dispersion. It isn't the whole error, since tunnelling, other paths, anharmonic motion and the other atoms' entropy are left out. None is given where a barrier is too low for the theory, or from a molecule that the method binds by under 3kT. They haven't been checked against measurements, and aren't rates of growth or etching.", "tables": [{"of": "From the path's start over the saddle. The molecule can desorb instead, so this doesn't rank gases by how readily they react.", "rates": [{"celsius": 100, "log10_per_second": {"r²SCAN+rVV10": -0.5, "CCSD(T) on a cluster": -2.4, "HSE06-D3(BJ)": -0.7, "rev-vdW-DF2": -0.1, "RPBE": null, "ωB97M-V on a cluster": -2.0}, "spread_in_decades": 2.3}, {"celsius": 200, "log10_per_second": {"r²SCAN+rVV10": 2.3, "CCSD(T) on a cluster": 0.8, "HSE06-D3(BJ)": 2.2, "rev-vdW-DF2": 2.6, "RPBE": null, "ωB97M-V on a cluster": 1.1}, "spread_in_decades": 1.8}, {"celsius": 300, "log10_per_second": {"r²SCAN+rVV10": 4.1, "CCSD(T) on a cluster": 2.9, "HSE06-D3(BJ)": 4.0, "rev-vdW-DF2": 4.4, "RPBE": null, "ωB97M-V on a cluster": 3.2}, "spread_in_decades": 1.5}, {"celsius": 400, "log10_per_second": {"r²SCAN+rVV10": 5.4, "CCSD(T) on a cluster": 4.4, "HSE06-D3(BJ)": 5.4, "rev-vdW-DF2": 5.7, "RPBE": null, "ωB97M-V on a cluster": 4.6}, "spread_in_decades": 1.3}]}]}, "notes": ["A separate search over sites and conformers found no product of this equation alone that lies more than 0.05 eV below this path's.", "HSE06-D3(BJ)'s exact exchange is on VASP's coarser grid (PRECFOCK = Fast). "], "states": {"about": "All of these are r²SCAN+rVV10's, unless a key names another method. An atom's number is its place in the cell, and a bonded neighbour is any atom within about 1.3 times the sum of the covalent radii, which at a saddle can be a mere contact. Energies count from the surface before the step, with any arriving gas far away. An imaginary wavenumber is from DFT's curvature along a direction that the optimiser's model gave, so its size is roughly a lower limit. Stiff vibrations are the harmonic ones above 1300 cm⁻¹, of the atoms around the reacting bonds alone. A slab's gap and edges are those of the whole thin slab at its k-points, surface states and underside included, so they aren't the material's own. Where a molecule has no bound empty level, its LUMO is a state of its box. The dipole is the whole cell's, and is positive where its positive end is on top. Bader's charges are from VASP's smooth valence density, in basins that critic2 found, and in tests lay up to 0.23 e from those of our DFT code (about 6% of Si's, and 10% of H's). ", "in_order": [{"state": "the surface before the step", "is": "a minimum", "lengths_Å": {"N134–H137": 1.01}, "stiff_vibrations_per_cm": [1526, 3502, 3602], "bonded_neighbours_Å": {"N134": "H140 1.01, H137 1.01, Si86 1.73", "H137": "N134 1.01"}, "bader_charges_e": {"N134": -1.65, "H137": 0.41}, "gap_eV": {"r²SCAN+rVV10": 3.7, "HSE06-D3(BJ)": 4.14}, "band_edges_from_the_vacuum_eV": {"r²SCAN+rVV10": {"highest_filled": -4.24, "lowest_empty": -0.54}, "HSE06-D3(BJ)": {"highest_filled": -4.87, "lowest_empty": -0.73}}, "dipole_e_Å": 0.75}, {"state": "the arriving gas", "is": "a molecule of AlC₃H₁₂N", "lengths_Å": {"Al160–H161": 1.6}, "stiff_vibrations_per_cm": [1839, 1841, 1860], "bonded_neighbours_Å": {"Al160": "H161 1.60, H162 1.60, H163 1.60, N165 2.04", "H161": "Al160 1.60"}, "bader_charges_e": {"Al160": 2.22, "H161": -0.75}, "homo_lumo_gap_eV": {"r²SCAN+rVV10": 6.02, "HSE06-D3(BJ)": 6.27}}, {"state": "the path's start", "is": "a minimum", "energy_eV": -0.84, "lengths_Å": {"H137–H161": 2.76, "Al160–N134": 2.09, "N134–H137": 1.02, "Al160–H161": 1.62}, "stiff_vibrations_per_cm": [1583, 1714, 1743, 1790, 3370, 3475], "bonded_neighbours_Å": {"N134": "H137 1.02, H140 1.02, Si86 1.78, Al160 2.09", "H137": "N134 1.02", "Al160": "H163 1.62, H161 1.62, H162 1.63, N134 2.09, N165 2.22", "H161": "Al160 1.62"}, "bader_charges_e": {"N134": -1.73, "H137": 0.44, "Al160": 2.27, "H161": -0.75, "sum over the atoms from the gas": 0.02}, "gap_eV": {"r²SCAN+rVV10": 3.81, "HSE06-D3(BJ)": 4.29}, "dipole_e_Å": 0.66}, {"state": "the saddle", "is": "a saddle", "energy_eV": 0.29, "lengths_Å": {"H137–H161": 1.33, "Al160–N134": 1.91, "N134–H137": 1.12, "Al160–H161": 2.43}, "angles_deg": {"N134–H137–H161": 152, "Al160–H161–H137": 60, "H137–N134–Al160": 83, "H161–Al160–N134": 65}, "imaginary_wavenumber_per_cm": 352, "stiff_vibrations_per_cm": [1533, 1792, 1857, 2059, 3268], "bonded_neighbours_Å": {"N134": "H140 1.03, H137 1.12, Si86 1.76, Al160 1.91", "H137": "N134 1.12", "Al160": "H162 1.60, H163 1.61, N134 1.91, N165 2.05", "H161": "none"}, "bader_charges_e": {"N134": -1.88, "H137": 0.43, "Al160": 2.29, "H161": -0.6}, "gap_eV": {"r²SCAN+rVV10": 3.51, "HSE06-D3(BJ)": 3.81}, "dipole_e_Å": 0.87}, {"state": "the path's end", "is": "a minimum", "energy_eV": -1.18, "lengths_Å": {"H137–H161": 0.75, "Al160–N134": 1.81, "N134–H137": 5.23, "Al160–H161": 5.07}, "stiff_vibrations_per_cm": [1791, 1820, 3401, 4347], "bonded_neighbours_Å": {"N134": "H140 1.02, Si86 1.71, Al160 1.81", "H137": "H161 0.75", "Al160": "H162 1.61, H163 1.61, N134 1.81, N165 2.04", "H161": "H137 0.75"}, "bader_charges_e": {"N134": -2.01, "H137": 0.01, "Al160": 2.29, "H161": -0.02}, "gap_eV": {"r²SCAN+rVV10": 3.63, "HSE06-D3(BJ)": 3.98}, "dipole_e_Å": 0.96}, {"state": "the surface after the step", "is": "a minimum", "lengths_Å": {"Al160–N134": 1.81}, "stiff_vibrations_per_cm": [1793, 1824, 3400], "bonded_neighbours_Å": {"N134": "H140 1.02, Si86 1.71, Al160 1.81", "Al160": "H162 1.61, H163 1.61, N134 1.81, N165 2.04"}, "bader_charges_e": {"N134": -2.01, "Al160": 2.29}, "gap_eV": {"r²SCAN+rVV10": 3.57, "HSE06-D3(BJ)": 3.95}, "band_edges_from_the_vacuum_eV": {"r²SCAN+rVV10": {"highest_filled": -4.01, "lowest_empty": -0.45}, "HSE06-D3(BJ)": {"highest_filled": -4.6, "lowest_empty": -0.65}}, "dipole_e_Å": 0.94}, {"state": "the leaving gas", "is": "a molecule of H₂", "lengths_Å": {"H137–H161": 0.74}, "stiff_vibrations_per_cm": [4375], "bonded_neighbours_Å": {"H137": "H161 0.74", "H161": "H137 0.74"}, "bader_charges_e": {"H137": 0.03, "H161": -0.03}, "homo_lumo_gap_eV": {"r²SCAN+rVV10": 10.86, "HSE06-D3(BJ)": 11.46}}]}, "structures": {"about": "Positions in Å of the reacting groups and the atoms that hold them, with the vacuum along +z. The slab is periodic in its plane, so two bonded atoms may be printed a cell apart. The minima and saddles are r²SCAN+rVV10's.", "the path's start": "Si86 1.54 9.83 12.99; N134 1.97 8.95 14.47; H137 2.98 8.84 14.53; H140 1.62 7.99 14.37; Al160 1.43 9.62 16.37; H161 2.07 8.31 17.08; H162 2.31 11.00 16.27; H163 -0.15 9.69 16.03; C164 0.20 11.62 18.28; N165 0.85 10.32 18.40; C166 2.04 10.42 19.23; C167 -0.09 9.34 18.97; H168 0.91 12.34 17.86; H169 -0.66 11.54 17.61; H170 -0.14 11.99 19.26; H171 2.74 11.12 18.77; H172 1.80 10.76 20.25; H173 2.52 9.44 19.29; H174 -0.40 9.64 19.98; H175 -0.96 9.27 18.32; H176 0.40 8.37 19.01", "the saddle": "Si86 1.53 9.84 12.98; N134 1.94 8.94 14.43; H137 3.01 9.04 14.76; H140 1.73 7.94 14.25; Al160 1.57 9.57 16.20; H161 3.93 9.41 15.64; H162 1.97 11.04 16.67; H163 0.00 9.27 16.42; C164 1.15 7.71 18.39; N165 2.27 8.16 17.52; C166 3.34 8.73 18.37; C167 2.81 6.99 16.79; H168 0.74 8.57 18.91; H169 0.37 7.27 17.77; H170 1.52 6.98 19.11; H171 2.95 9.58 18.93; H172 3.71 7.96 19.07; H173 4.14 9.07 17.70; H174 3.14 6.23 17.50; H175 2.02 6.57 16.15; H176 3.64 7.32 16.17", "the path's end": "Si86 1.53 9.80 13.03; N134 2.00 8.96 14.44; H137 5.85 11.45 16.95; H140 1.73 7.98 14.31; Al160 1.89 9.56 16.15; H161 6.52 11.30 17.24; H162 2.71 10.90 16.50; H163 0.50 9.39 16.95; C164 2.33 6.84 16.99; N165 2.98 8.15 17.13; C166 3.05 8.52 18.56; C167 4.35 8.09 16.57; H168 1.30 6.91 17.36; H169 2.32 6.55 15.94; H170 2.87 6.08 17.57; H171 2.03 8.60 18.96; H172 3.61 7.77 19.12; H173 3.54 9.49 18.65; H174 4.96 7.37 17.12; H175 4.29 7.79 15.52; H176 4.80 9.08 16.62"}, "run_times": ["search for the step's paths with the learned potential PET-MAD and D3(BJ) (176 atoms): 6,660 s on 16 vCPUs (AMD EPYC).", "first guesses at the step's saddles with the learned potential PET-MAD and D3(BJ) (176 atoms): 729 s on 16 vCPUs (AMD EPYC).", "searches for saddles and their ends with a learned potential, and not DFT, 3 runs (176 atoms): 51 to 349 s each on one shared H100.", "relaxations with a learned potential, and not DFT, 2 runs (174 to 176 atoms): 39 to 58 s each on one shared H100.", "checks of the proposed structures with the learned potential PET-MAD and D3(BJ), 2 runs (176 atoms): 63 to 712 s each on 8 vCPUs (AMD EPYC).", "search for the lowest product with the learned potential PET-MAD and D3(BJ) (176 atoms): 1,142 s on 16 vCPUs (AMD EPYC).", "single points of a molecule or a capped cluster in HSE06-D3(BJ), ωB97M-V, r²SCAN+rVV10, in a triple-zeta basis, in PySCF, 7 runs (2 to 24 atoms): 5 to 190 s each on 8 vCPUs (AMD EPYC, Intel Xeon).", "CCSD(T) of a molecule or a capped cluster in a triple-zeta basis, with MP2 in a quadruple-zeta one, in PySCF, 3 runs (2 to 17 atoms): 3 to 91 s each on 8 vCPUs (AMD EPYC, Intel Xeon).", "CCSD(T) of a molecule or a capped cluster in a triple-zeta basis, with MP2 in a quadruple-zeta one, in PySCF, 4 runs (22 to 24 atoms): 403 to 560 s each on 16 vCPUs (AMD EPYC)."]}